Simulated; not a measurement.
{"formula": "Zr5Os4Ag", "space_group": "P4/mmm", "property": "relaxed structure and formation energy", "method": {"name": "r²SCAN", "program": "dft", "known_error": "On alloys and other crystals with few anions or none in our tests, it missed measured formation enthalpies by 0.05 eV per atom and volumes by 1.5% on average. Its competing phases and elements may have used any of our builds. Put on one zero, their energies agreed within 0.13 meV per atom in nine of ten, but about one magnetic run in fifty ended in another state."}, "notes": ["A learned potential took the relaxation's first steps, and DFT finished it. No distortion of lower symmetry was looked for, except any that an order of spins or orbitals brings, so the crystal may be unstable against one.", "The values with spin–orbit coupling rest on a further run, with no atom moved. All the others leave it out.", "The hull is built from a list of measured and predicted phases of these elements, in the same method. Most of those were relaxed by a learned potential and then loosely by DFT, which in a few left the potential's cell as it was.", "In our tests the cohesive energies of 22 transition metals missed by 0.4 eV per atom on average, and a compound carries its elements' errors in proportion.", "The states at the Fermi level are averaged over about 0.1 eV.", "A label such as Zr1 counts that element's sites, in the structure's order.", "The formation energy is relative to ω-Zr (lower in r²SCAN than its usual form), hcp Os and fcc Ag.", "Our list of phases has no other structure of this formula, so none was compared."], "structure": {"cell": {"a": 3.258, "c": 17.035}, "sites": [["Zr", "1a", 0, 0, 0], ["Zr", "2g", 0, 0, 0.1931], ["Zr", "2g", 0, 0, 0.3868], ["Os", "2h", 0.5, 0.5, 0.0967], ["Os", "2h", 0.5, 0.5, 0.2914], ["Ag", "1d", 0.5, 0.5, 0.5]], "relaxed_in": "r²SCAN", "before_relaxation": {"source": "a calculated one from the Alexandria database", "space_group": "P4/mmm", "cell": {"a": 3.264, "c": 17.18}, "sites": [["Zr", "1a", 0, 0, 0], ["Zr", "2g", 0, 0, 0.1932], ["Zr", "2g", 0, 0, 0.3865], ["Os", "2h", 0.5, 0.5, 0.0966], ["Os", "2h", 0.5, 0.5, 0.2909], ["Ag", "1d", 0.5, 0.5, 0.5]]}}, "values": {"formation_energy_eV_per_atom": -0.499, "energy_above_hull_meV_per_atom": 25, "cohesive_energy_eV_per_atom": 6.88, "band_gap_eV": 0.0, "states_at_fermi_level_per_eV_per_atom": 0.4, "unenhanced_sommerfeld_coefficient_mJ_per_K2_per_mol_of_atoms": 0.95, "density_g_per_cm3": 12.17, "volume_Å3_per_atom": 18.08, "magnetic_order": "none", "formation_energy_with_spin_orbit_eV_per_atom": -0.491, "band_gap_with_spin_orbit_eV": 0.0, "states_at_fermi_level_with_spin_orbit_per_eV_per_atom": 0.4, "dimensions_of_bonding": 3, "is_polar": false, "nearest_neighbours_Å": {"Zr–Os": 2.82, "Zr–Ag": 3.0}, "neighbours": {"Zr1": "8 Os at 2.83 Å and 6 Zr (4 at 3.26 and 2 at 3.29 Å)", "Zr2": "8 Os (4 at 2.83 and 4 at 2.85 Å) and 6 Zr (4 at 3.26, 1 at 3.29 and 1 at 3.30 Å)", "Zr3": "4 Os at 2.82 Å, 4 Ag at 3.00 Å and 5 Zr (4 at 3.26 and 1 at 3.30 Å)", "Os1": "8 Zr at 2.83 Å and 6 Os (4 at 3.26, 1 at 3.30 and 1 at 3.32 Å)", "Os2": "8 Zr (4 at 2.82 and 4 at 2.85 Å) and 5 Os (4 at 3.26 and 1 at 3.32 Å)", "Ag": "8 Zr at 3.00 Å and 4 Ag at 3.26 Å"}, "shortest_distances_of_other_pairs_Å": {"Os–Ag": 3.55}, "lowest_mixture_of_other_formulas": [{"formula": "ZrOs", "space_group": "Pm-3m", "share_of_atoms": 0.8, "formation_energy_eV_per_atom": -0.625, "structure_is_from": "the Materials Project"}, {"formula": "ZrAg", "space_group": "P4/nmm", "share_of_atoms": 0.2, "formation_energy_eV_per_atom": -0.123, "structure_is_from": "the Materials Project"}], "energy_above_that_mixture_meV_per_atom": 25}, "notes_on_the_results": {"notes": ["No lower state came from starting with parallel or opposed spins."]}, "run_times": {"relaxation_and_ground_state": ["The learned potential PET-MAD, first guess at the structure, which DFT may not use (10 atoms): 17 s on 4 vCPUs (Intel Xeon).", "r²SCAN single point, 8 runs (10 atoms): from 9 s (196 k-points, light settings) to 41 s (196 k-points, spin-polarised, light settings) on 4 vCPUs (Intel Xeon), summing to 3.1 min.", "r²SCAN single point, 4 runs (20 atoms, spin-polarised, light settings): from 11 s (98 k-points) to 32 s (128 k-points) on 16 vCPUs, summing to 82 s.", "r²SCAN relaxation, 2 runs (10 atoms, 4 steps): 9 s (256 k-points) and 12 s (484 k-points) on 16 vCPUs.", "r²SCAN single point with band energies (10 atoms, 288 k-points, bands at 141 k-points): 11 s on 16 vCPUs (AMD EPYC).", "r²SCAN single point with density of states (10 atoms, 98 k-points, 784-point k-mesh for the density of states): 38 s on 4 vCPUs (Intel Xeon).", "r²SCAN+SOC single point with density of states (10 atoms, 98 k-points, 784-point k-mesh for the density of states): 27 s on 16 vCPUs (Intel Xeon).", "Together these used 54 vCPU-minutes."]}}